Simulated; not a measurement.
{"formula": "Ca5In2P6", "space_group": "Pbam", "property": "lattice thermal conductivity", "of": {"temperature_K": 600}, "method": {"name": "the phonons' Boltzmann equation with three-phonon, four-phonon and isotope scattering, and wave-like tunnelling between branches, on forces from r²SCAN", "program": "The DFT code, phono3py 4.13 and FourPhonon 1.3, with our own scripts for the force constants", "known_error": "In our test of r²SCAN near 300 K on 7 crystals with such strongly damped phonons, it was typically a factor of 1.4 from the measured value, and mostly too low."}, "notes": ["The crystal is taken as perfectly ordered, and any mixing of its elements on one kind of site, as in a solid solution, would usually lower the conductivity, and greatly if their masses differ widely.", "The conductivity is a mean over directions, for the perfect lattice as it is at 0 K, whether or not that survives to this temperature.", "The force constants were fitted to the forces in 54 randomly displaced supercells, with Born charges found by perturbation theory with r²SCAN.", "The strongest bonds set the cubic forces' share, which says little of a loosely held atom.", "The carriers' medians are weighted by the heat that each mode carries, and that of the free path needn't be the product of the other two. These medians follow whichever modes still carry the heat, so more scattering can raise them.", "Branches are counted from the lowest at each wavevector.", "The phonons' mesh has 195 wavevectors, and a listed mode's share of the heat is that of all its equivalent wavevectors together. The modes nearest Γ also stand for the longer waves that the mesh misses, so their shares, and those of the lowest frequencies, depend on the mesh.", "Tunnelling between branches is in the conductivity, and is left out of the shares of the heat and of the medians.", "An element's sites are numbered in the order in which the structure lists them.", "Wavevectors q are in the reciprocal axes of the conventional cell."], "caution": "Some of these results are doubtful; see the notes after them.", "structure": {"cell": {"a": 11.22, "b": 13.04, "c": 4.158}, "sites": [["Ca", "2a", 0, 0, 0], ["Ca", "4g", 0.0883, 0.2528, 0], ["Ca", "4g", 0.1809, 0.5101, 0], ["In", "4h", 0.1667, 0.7154, 0.5], ["P", "4g", 0.1602, 0.826, 0], ["P", "4h", 0.0248, 0.4159, 0.5], ["P", "4h", 0.1518, 0.0991, 0.5]], "relaxed_in": "r²SCAN", "starting_structure": "a calculated one from the Alexandria database"}, "values": {"conductivity_W_per_m_K": 1.5, "conductivity_by_axis_W_per_m_K": {"a": 1.2, "b": 1.2, "c": 2.1}, "isotopically_pure_conductivity_W_per_m_K": 1.5, "conductivity_in_100_nm_grains_W_per_m_K": 1.2, "conductivity_by_axis_within_one_100_nm_grain_W_per_m_K": {"a": 0.98, "b": 1.0, "c": 1.7}, "frequency_below_which_heat_is_carried_in_100_nm_grains_cm-1": {"50%": 57, "90%": 164}, "percent_of_heat_by_the_lowest_three_branches_in_100_nm_grains": 51, "lattice_thermal_diffusivity_mm2_per_s": 0.87, "isochoric_heat_capacity_MJ_per_m3_K": 1.73, "heat_carriers": {"median_free_path_nm": 16, "median_speed_km_per_s": 2.9, "median_lifetime_ps": 4.6, "percent_of_heat_capacity_that_carries_half_the_heat": 0.63}, "frequency_below_which_heat_is_carried_cm-1": {"50%": 47, "90%": 148}, "percent_of_heat_by_frequency_cm-1": {"0 to 40": 39, "40 to 60": 23, "60 to 80": 11, "80 to 100": 5, "100 to 120": 5, "120 to 140": 5, "140 to 160": 4, "160 to 180": 3, "180 to 200": 2, "over 200": 3}, "percent_of_heat_by_branch": {"1": 16, "2": 24, "3": 19, "4": 3, "5": 6, "6": 2, "7 to 78": 29}, "modes_that_carry_the_most_heat": [{"branch": 3, "at": "q = (0, 0, 1/13)", "equivalent_wavevectors": 2, "frequency_cm-1": 37, "speed_km_per_s": 5.7, "lifetime_ps": 22, "percent_of_heat": 6.6}, {"branch": 3, "at": "q = (1/5, 0, 0)", "equivalent_wavevectors": 2, "frequency_cm-1": 35, "speed_km_per_s": 5.6, "lifetime_ps": 20, "percent_of_heat": 5.2}, {"branch": 2, "at": "q = (1/5, 0, 1/13)", "equivalent_wavevectors": 4, "frequency_cm-1": 31, "speed_km_per_s": 3.4, "lifetime_ps": 25, "percent_of_heat": 4.5}, {"branch": 2, "at": "q = (0, 1/3, 1/13)", "equivalent_wavevectors": 4, "frequency_cm-1": 35, "speed_km_per_s": 3.0, "lifetime_ps": 17, "percent_of_heat": 3.4}, {"branch": 1, "at": "q = (1/5, 1/3, 1/13)", "equivalent_wavevectors": 8, "frequency_cm-1": 38, "speed_km_per_s": 3.0, "lifetime_ps": 9.6, "percent_of_heat": 3.0}, {"branch": 2, "at": "q = (1/5, 1/3, 0)", "equivalent_wavevectors": 4, "frequency_cm-1": 37, "speed_km_per_s": 3.4, "lifetime_ps": 10, "percent_of_heat": 2.5}, {"branch": 3, "at": "q = (1/5, 0, 1/13)", "equivalent_wavevectors": 4, "frequency_cm-1": 46, "speed_km_per_s": 5.2, "lifetime_ps": 5.4, "percent_of_heat": 2.4}, {"branch": 2, "at": "q = (1/5, 1/3, 1/13)", "equivalent_wavevectors": 8, "frequency_cm-1": 41, "speed_km_per_s": 3.1, "lifetime_ps": 6.3, "percent_of_heat": 2.2}], "heat_capacity_weighted_anharmonic_linewidth_percent_of_frequency": 4.1, "cubic_forces_at_classical_thermal_displacements_percent_of_harmonic": 27, "four_phonon_percent_of_heat_carrying_phonons_scattering": 11, "tunnelling_percent_of_conductivity": 20}, "ground_state": {"method": "r²SCAN", "program": "dft", "energy_above_hull_meV_per_atom": 6, "magnetic_order": "none"}, "notes_on_the_results": {"notes": ["The conductivity would be 11% higher without four-phonon scattering, and 1% lower in the relaxation-time approximation.", "Our own correction for the longest sound waves, which phono3py's mesh samples poorly, gives 13% of the conductivity.", "The grains' walls are taken to scatter every phonon. The conductivity in grains includes 0.30 W/(m K) of tunnelling, which was calculated again with the walls' scattering added to the modes' widths. The values by axis within one grain include tunnelling.", "Tunnelling isn't calculated again for the mean values without four-phonon scattering and with one isotope of each element, but is held at 0.30 W/(m K).", "By the fitted force constants, the lowest optical mode at Γ is 61 cm⁻¹, moving the atoms mostly along c, with 66% of its kinetic energy on In, 19% on P (15% on P1) and 15% on Ca (13% on Ca2); and the lowest mode of the waves that double the cell, at q = (1/2, 0, 0), is 38 cm⁻¹, moving the atoms mostly along c, with 35% of its kinetic energy on In, 32% on Ca (16% on Ca3 and 11% on Ca2) and 32% on P (14% on P2). Under 40 cm⁻¹ the fit can be off by tens of cm⁻¹, and can hide a weak instability. A mode can be low because its atoms are heavy, so these shares needn't show which atom is held most loosely.", "At 600 K its phonons are strongly damped. Heat then also shifts their frequencies, which is left out, and can change the value by a third or more.", "A separate calculation of its harmonic spectrum, by frozen waves, found no imaginary mode at its own wavevectors.", "The remaining notes are on the crystal's structure and ground state.", "At its size, the gap in r²SCAN is typically 20 to 40% too narrow, by our tests, and can be under half the real one."]}, "run_times": {"this_property": ["Drawing of randomly displaced supercells: 2 s on 4 vCPUs (AMD EPYC).", "r²SCAN single point, 58 runs: from 12 s (78 atoms, 4 k-points) to 60 s (130 atoms, 2×2×2 k-mesh) on 16 vCPUs (AMD EPYC), summing to 28 min.", "r²SCAN DFPT permittivity and Born charges with their ground state (26 atoms, 72 k-points, further k-points of its own for the field's response): 2.3 min on 16 vCPUs (AMD EPYC).", "phono3py and FourPhonon, phonon Boltzmann transport with three-phonon scattering and randomly sampled four-phonon processes, after a fit of force constants to given forces (26 atoms, 195 three-phonon q-points): 4.7 min on 16 vCPUs (Intel Xeon).", "Together these used 9.3 vCPU-hours."]}}